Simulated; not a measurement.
{"formula": "Nb3Sn", "space_group": "Pm-3n", "property": "relaxed structure and ground state", "method": {"name": "r²SCAN", "program": "dft", "spin_orbit_shift_from": {"band gap": "r²SCAN+SOC", "formation energy": "r²SCAN+SOC"}, "in_general": "The crystal is relaxed with density functional theory in a plane-wave PAW code, using r²SCAN, a meta-GGA functional, with spin. DFT starts from a learned potential's guess (PET-MAD or PET-OMat) where that lies near the starting structure, and from the starting structure too where the guess goes far. A few collinear magnetic orders are tried wherever a moment survives, and the relaxation keeps the starting symmetry unless such an order lowers it. All this is at 0 K, for perfectly ordered crystals, without zero-point energy, spin–orbit coupling, a Hubbard U or long-range dispersion forces.", "caveats": ["Grey tin, the reference for Sn, really lies about 0.02 eV per atom below white tin, the metal (Mehl et al., arXiv:2010.07168), and r²SCAN makes that 0.13. So a metal's formation energy can be about 0.1 eV too high for each Sn atom, as our fit to measured intermetallics also finds, with a wide scatter. That changes its energy above competing phases only as far as elemental Sn is one of those competing phases."]}, "notes": ["Grey tin, the reference for Sn, really lies about 0.02 eV per atom below white tin, the metal (Mehl et al., arXiv:2010.07168), and r²SCAN makes that 0.13. So a metal's formation energy can be about 0.1 eV too high for each Sn atom, as our fit to measured intermetallics also finds, with a wide scatter. That changes its energy above competing phases only as far as elemental Sn is one of those competing phases."], "caution": "Some of these results are doubtful; see the notes after them.", "values": {"volume_Å3_per_atom": 18.65, "density_g_per_cm3": 8.85, "formation_energy_eV_per_atom": -0.226, "cohesive_energy_eV_per_atom": 5.87, "band_gap_eV": 0.0, "formation_energy_with_spin_orbit_eV_per_atom": -0.227, "band_gap_with_spin_orbit_eV": 0.0, "magnetic_order": "ferromagnetic", "net_spin_moment_μB_per_formula_unit": 0.52, "largest_atomic_spin_moment_μB": 0.1}, "structure": {"cell": {"a": 5.304}, "sites": [["Nb", "6c", 0.25, 0, 0.5], ["Sn", "2a", 0, 0, 0]], "relaxed_in": "r²SCAN", "starting_structure": "a measured one from the Crystallography Open Database", "before_relaxation": {"space_group": "Pm-3n", "cell": {"a": 5.289}, "sites": [["Nb", "6c", 0.25, 0, 0.5], ["Sn", "2a", 0, 0, 0]]}}, "measured": ["Measured at an unlisted temperature: a = 5.289 Å (Transactions of the Metallurgical Society of AIME 230, 1494, 1964; COD 1523423). The relaxed volume is 0.8% larger."], "notes_on_the_results": {"notes": ["Relaxed Nb₃Sn: space group Pm-3n, 8 atoms in the primitive cell, 18.65 Å³ per atom, 8.85 g/cm³", "Neighbours: Nb has 10 Nb (2 at 2.65 and 8 at 3.25 Å) and 4 Sn at 2.97 Å. Sn has 12 Nb at 2.97 Å [icosahedron].", "Formation energy: −0.226 eV per atom, from bcc Nb (space group Im-3m) and grey Sn (space group Fd-3m).", "Magnetism: undecided, since the lowest states are too close to rank with confidence. One has no moments, and the results here are for another, which is ferromagnetic, with a net moment of 0.52 μB per formula unit (μ₀M = 0.081 T). The moments within atomic spheres, whose radii are about 0.4 of each atom's shortest bond and so grow with it, are Nb 0.10 μB. DFT often gives a metal weak moments that the real one lacks, so these may not be real.", "This is the lowest state found from seven collinear starts. On the structure relaxed from parallel spins, rougher runs with fewer k-points give the states these energies in meV per Nb: parallel, 0; no moments, +1.5. With the full k-points, and relaxed only where that promised a gain, the best other state lies 1.9 meV per Nb higher.", "Band gap (r²SCAN): none, so it is a metal. The density of states at the Fermi level, averaged over about 0.1 eV, is 1.38 per eV per atom. Its spin polarisation is 19%, in favour of the minority spin.", "In r²SCAN it is a metal with spin–orbit coupling and without it. The coupling lowers the density of states at the Fermi level by 0.01 per eV per atom, to 1.37.", "In r²SCAN the coupling lowers the formation energy by 0.001 eV per atom, to −0.227."]}, "run_times": {"this_calculation": ["The learned potential PET-MAD, first guess at the structure, which DFT may not use (8 atoms): 15 s on 4 vCPUs (AMD EPYC).", "r²SCAN single point, 9 runs: from 2 s (8 atoms, 256 k-points, light settings) to 70 s (16 atoms, 128 k-points, spin-polarised, light settings) on 4 vCPUs, summing to 4.0 min.", "r²SCAN single point (16 atoms, 128 k-points, spin-polarised, light settings): 11 s on 16 vCPUs (AMD EPYC).", "r²SCAN relaxation (8 atoms, 256 k-points, spin-polarised, 5 steps): 39 s on 4 vCPUs (AMD EPYC).", "r²SCAN single point with band energies (8 atoms, 686 k-points, bands at 68 k-points, spin-polarised): 54 s on 4 vCPUs (Intel Xeon 6975P-C).", "r²SCAN single point with band energies (8 atoms, 686 k-points, bands at 68 k-points, spin-polarised): 13 s on 16 vCPUs (AMD EPYC).", "r²SCAN single point with density of states, 2 runs (8 atoms, 128 k-points, 1,024-point k-mesh for the density of states, spin-polarised): 24 to 25 s each on 4 vCPUs (AMD EPYC).", "r²SCAN+SOC single point with density of states (8 atoms, 128 k-points, 1,024-point k-mesh for the density of states): 56 s on 16 vCPUs (AMD EPYC).", "Together these used 48 vCPU-minutes."]}}